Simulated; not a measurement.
{"formula": "Y3Sc3Ni", "space_group": "C2/m", "property": "relaxed structure and formation energy", "method": {"name": "r²SCAN", "program": "dft", "known_error": "On alloys and other crystals with few anions or none in our tests, it missed measured formation enthalpies by 0.05 eV per atom and volumes by 1.5% on average. Its competing phases and elements may have used any of our builds. Put on one zero, their energies agreed within 0.13 meV per atom in nine of ten, but about one magnetic run in fifty ended in another state."}, "notes": ["The hull is built from a list of measured and predicted phases of these elements, in the same method. Most of those were relaxed by a learned potential and then loosely by DFT, which in a few left the potential's cell as it was.", "In our tests the cohesive energies of 22 transition metals missed by 0.4 eV per atom on average, and a compound carries its elements' errors in proportion.", "The states at the Fermi level are averaged over about 0.1 eV.", "A label such as Y1 counts that element's sites, in the structure's order.", "The formation energy is relative to hcp Y (ferromagnetic in r²SCAN, unlike the real metal; the moments lower that metal by about 40 meV per Y atom), hcp Sc (ferromagnetic in r²SCAN, unlike the real metal; the moments lower that metal by about 40 meV per Sc atom) and ferromagnetic fcc Ni.", "Our list of phases has no other structure of this formula, so none was compared.", "r²SCAN can give a metal moments that are too large, or that the real one lacks, and can choose the wrong order."], "caution": "Some of these results are doubtful; see the notes after them.", "structure": {"cell": {"a": 11.031, "b": 5.023, "c": 13.709, "beta": 105.64}, "sites": [["Y", "4i", 0.0156, 0, 0.3743], ["Y", "4i", 0.3085, 0, 0.7127], ["Y", "4i", 0.35, 0, 0.0035], ["Sc", "4i", 0.0532, 0, 0.1255], ["Sc", "4i", 0.3344, 0, 0.4653], ["Sc", "4i", 0.3663, 0, 0.2354], ["Ni", "4i", 0.1503, 0, 0.8312]], "relaxed_in": "r²SCAN", "before_relaxation": {"source": "a calculated one from the Open Quantum Materials Database", "space_group": "C2/m", "cell": {"a": 11.08, "b": 4.735, "c": 13.811, "beta": 99.68}, "sites": [["Y", "4i", 0.0327, 0, 0.3817], ["Y", "4i", 0.2802, 0, 0.7071], ["Y", "4i", 0.3536, 0, 0.0098], ["Sc", "4i", 0.0725, 0, 0.1379], ["Sc", "4i", 0.3451, 0, 0.4622], ["Sc", "4i", 0.403, 0, 0.2339], ["Ni", "4i", 0.1531, 0, 0.8627]]}}, "values": {"formation_energy_eV_per_atom": -0.031, "energy_above_hull_meV_per_atom": 116, "cohesive_energy_eV_per_atom": 4.19, "band_gap_eV": 0.0, "states_at_fermi_level_per_eV_per_atom": 1.06, "unenhanced_sommerfeld_coefficient_mJ_per_K2_per_mol_of_atoms": 2.51, "density_g_per_cm3": 4.18, "volume_Å3_per_atom": 26.13, "magnetic_order": "antiferromagnetic", "kind_of_order_is_decided_in_this_method": true, "net_moment_μB_per_formula_unit": 0.0, "dimensions_of_bonding": 3, "is_polar": false, "nearest_neighbours_Å": {"Sc–Ni": 2.47, "Y–Ni": 2.69, "Sc–Sc": 3.26}, "neighbours": {"Y1": "1 Ni at 2.92 Å, 8 Sc at 3.31 to 3.63 Å and 4 Y (1 at 3.45, 1 at 3.56 and 2 at 3.57 Å)", "Y2": "1 Ni at 2.69 Å, 8 Sc at 3.36 to 3.56 Å and 3 Y (1 at 3.45 and 2 at 3.57 Å)", "Y3": "3 Ni (1 at 2.76 and 2 at 3.38 Å), 5 Sc (1 at 3.14, 2 at 3.40 and 2 at 3.48 Å) and 3 Y (2 at 3.33 and 1 at 3.34 Å)", "Sc1": "1 Ni at 2.47 Å, 2 Sc at 3.32 and 3.38 Å and 7 Y at 3.40 to 3.54 Å", "Sc2": "4 Sc (1 at 3.26, 2 at 3.41 and 1 at 3.52 Å) and 8 Y at 3.40 to 3.63 Å [cuboctahedron]", "Sc3": "2 Ni at 2.66 Å (141° apart), 6 Y at 3.14 to 3.46 Å and 2 Sc at 3.26 and 3.38 Å", "Ni": "3 Sc (1 at 2.47 and 2 at 2.66 Å) and 5 Y (3 at 2.69 to 2.92 and 2 at 3.38 Å)"}, "lowest_mixture_of_other_formulas": [{"formula": "Sc3Ni", "space_group": "Pnma", "share_of_atoms": 0.571, "formation_energy_eV_per_atom": -0.257, "structure_is_by_analogy": true}, {"formula": "Y", "share_of_atoms": 0.429}], "energy_above_that_mixture_meV_per_atom": 116}, "notes_on_the_results": {"notes": ["DFT reaches this structure both by itself and after a learned potential has taken the relaxation's first steps. No distortion of lower symmetry was looked for, except any that an order of spins or orbitals brings, so the crystal may be unstable against one.", "The crystal's relaxation moved far from the starting structure."]}, "run_times": {"relaxation_and_ground_state": ["The learned potential PET-OMat, first guess at the structure, which DFT may not use (14 atoms): 8 s on 4 vCPUs (AMD EPYC).", "r²SCAN single point, 2 runs (14 atoms, 30 k-points, spin-polarised): 77 to 85 s each on 4 vCPUs (Intel Xeon).", "r²SCAN single point, 23 runs: from 6 s (14 atoms, 144 k-points, light settings) to 5.8 min (28 atoms, 144 k-points, spin-polarised) on 16 vCPUs, summing to 30 min.", "r²SCAN relaxation, 6 runs (spin-polarised): from 21 s (14 atoms, 48 k-points, 2 steps) to 1.9 min (14 atoms, 120 k-points, 8 steps) on 16 vCPUs, summing to 7.5 min.", "r²SCAN single point (28 atoms, 81 k-points, spin-polarised, light settings): 5.4 min on 16 vCPUs (AMD EPYC).", "r²SCAN single point with band energies (28 atoms, 144 k-points, bands at 96 k-points, spin-polarised): 3.2 min on 16 vCPUs (Intel Xeon).", "Together these used 13 vCPU-hours."]}}